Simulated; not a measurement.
{"formula": "HfZr5N3", "space_group": "Cmmm", "property": "band gap", "method": {"name": "HSE06, without phonons or spin–orbit coupling", "program": "dft", "known_error": "In our tests HSE06 closed several narrow gaps, of up to 0.3 eV, and an optical one of 0.75 eV. A zero can also be false where the real crystal has a lower symmetry."}, "notes": ["The calculation keeps the crystal's symmetry, so it could miss a gap that needs orbitals or charges to order, or atoms to pair."], "values": {"band_gap_eV": 0.0}, "structure": {"cell": {"a": 7.662, "b": 22.836, "c": 3.294}, "sites": [["Hf", "4i", 0, 0.0984, 0], ["Zr", "4h", 0.2039, 0, 0.5], ["Zr", "4i", 0, 0.2341, 0], ["Zr", "4i", 0, 0.4321, 0], ["Zr", "8q", 0.2038, 0.3336, 0.5], ["N", "2a", 0, 0, 0], ["N", "2c", 0.5, 0, 0.5], ["N", "4i", 0, 0.333, 0], ["N", "4j", 0, 0.1646, 0.5]], "relaxed_in": "r²SCAN", "starting_structure": "a calculated one from the Alexandria database"}, "ground_state": {"method": "r²SCAN", "program": "dft", "energy_above_hull_meV_per_atom": 2, "band_gap_eV": 0.0, "band_gap_with_spin_orbit_eV": 0.0, "magnetic_order": "none"}, "run_times": {"this_property": ["HSE06 single point with band energies (18 atoms, 60 k-points, bands at 9 k-points): 6.7 min on 16 vCPUs (AMD EPYC)."]}}